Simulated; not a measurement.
{"formula": "BiScTeO6", "space_group": "P-31c", "property": "Seebeck coefficient against doping and temperature", "of": {"carriers": "holes"}, "method": {"name": "Boltzmann equation at a constant relaxation time, on r²SCAN's bands with spin–orbit coupling", "program": "The DFT code and BoltzTraP2 26.3.1", "known_error": "In our only tests with gaps over 1 eV in r²SCAN, on three oxides and TiCoSb, whose gaps reach 2.2 eV, it fell short of all 14 measured coefficients, typically by a third. Our checks add no k-points between the lines that a note describes, so a value can occasionally be off by several times what they show, above all where many bands cross near an edge, as in a supercell."}, "notes": ["Each mass is that of one parabolic band with as many holes and the same conductivity or Seebeck coefficient.", "The values without an axis are for grains of all orientations side by side.", "While one sign of carrier conducts, the coefficient depends on how the relaxation time changes with energy, and not on its length. The second set of values has scattering in proportion to the density of states, which in doped crystals missed measurements by more, nearly always falling short, and sometimes had the wrong sign.", "Doping only moves the Fermi level in the static crystal's bands, which is crude at 10²¹ per cm³. Phonon drag and polarons are left out, and whether the crystal can be so doped or so heated isn't calculated.", "The remaining notes are on the crystal's structure and ground state.", "With spin–orbit coupling a gap in r²SCAN is usually too narrow, so it needn't be nearer the real one than the gap without."], "caution": "Some of these results are doubtful; see the notes after them.", "values": {"net_doping_per_cm3": [1e+18, 1e+19, 1e+20, 1e+21], "seebeck_coefficient_microvolt_per_K": {"300 K": [430, 237, 84, 51], "600 K": [531, 335, 162, 89], "900 K": [610, 414, 233, 115]}, "seebeck_coefficient_with_scattering_by_density_of_states_microvolt_per_K": {"300 K": [380, 190, 47, null], "600 K": [466, 270, 93, -6], "900 K": [521, 324, 137, 6]}, "seebeck_coefficient_by_axis_microvolt_per_K": {"a": {"300 K": [430, 238, 84, 52], "600 K": [531, 335, 162, 87], "900 K": [609, 412, 231, 110]}, "c": {"300 K": [429, 237, 84, null], "600 K": [531, 335, 163, 92], "900 K": [613, 416, 236, 122]}}, "conductivity_over_relaxation_time_1e18_per_ohm_m_s": {"300 K": [0.044, 0.44, 4.0, 28], "600 K": [0.04, 0.4, 3.7, 27], "900 K": [0.035, 0.35, 3.3, 24]}, "conductivity_over_relaxation_time_by_axis_1e18_per_ohm_m_s": {"a": {"300 K": [0.04, 0.39, 3.6, 25], "600 K": [0.036, 0.36, 3.3, 24], "900 K": [0.031, 0.31, 2.9, 21]}, "c": {"300 K": [0.053, 0.53, 4.8, 34], "600 K": [0.048, 0.48, 4.4, 33], "900 K": [0.042, 0.42, 4.0, 30]}}, "fermi_level_below_the_valence_band_top_eV": {"300 K": [-0.06, 0.0, 0.12, 0.37], "600 K": [-0.19, -0.06, 0.09, 0.35], "900 K": [-0.34, -0.16, 0.04, 0.32]}, "conductivity_mass_in_electron_masses": {"300 K": [0.64, 0.64, 0.71, 1.0], "600 K": [0.71, 0.71, 0.77, 1.1], "900 K": [0.81, 0.81, 0.86, 1.2]}, "seebeck_mass_in_electron_masses": {"300 K": [0.61, 0.61, 0.64, 1.7], "600 K": [0.67, 0.67, 0.74, 1.6], "900 K": [0.82, 0.83, 0.91, 1.4]}, "highest_power_factor_over_relaxation_time_1e10_W_per_m_K2_s": {"300 K": null, "600 K": 21, "900 K": 32}, "doping_at_that_power_factor_per_cm3": {"300 K": null, "600 K": 1e+21, "900 K": 1e+21}, "seebeck_coefficient_at_that_power_factor_microvolt_per_K": {"300 K": null, "600 K": 89, "900 K": 117}, "with_a_coefficient_of_at_least_100_microvolt_per_K": {"highest_power_factor_over_relaxation_time_1e10_W_per_m_K2_s": {"300 K": 3.1, "600 K": null}, "doping_at_that_power_factor_per_cm3": {"300 K": 4e+19, "600 K": null}, "seebeck_coefficient_at_that_power_factor_microvolt_per_K": {"300 K": 136, "600 K": null}}, "gap_of_these_bands_eV": 2.34}, "structure": {"cell": {"a": 5.357, "c": 9.79}, "sites": [["Bi", "2b", 0, 0, 0], ["Sc", "2c", "1/3", "2/3", 0.25], ["Te", "2d", "2/3", "1/3", 0.25], ["O", "12i", 0.0244, 0.3778, 0.6401]], "relaxed_in": "r²SCAN", "starting_structure": "a calculated one from the Alexandria database"}, "ground_state": {"method": "r²SCAN", "program": "dft", "energy_above_hull_meV_per_atom": 24, "magnetic_order": "none"}, "notes_on_the_results": {"notes": ["The bands have a gap of 2.34 eV, against a gap of 2.63 eV without spin–orbit coupling.", "Within 0.3 eV of their top, the valence bands have maxima at Γ (one valley) and at a point near k = (0.33, 0.33, 0.33) (2 valleys, 0.27 eV lower). Here k is in the reciprocal axes of the conventional cell. Valleys with a barrier of under 15 meV between them count as one. Where two bands cross, the interpolation can make the crossing look like a valley.", "The sums count the calculated bands' states within 1.2 eV of the band edges, with BoltzTraP2's limit on the Fermi function's argument (fd._FD_XMAX) set to 60. For the second set, our script finds the mean squared velocity at each energy in bins of 0.005 meV, on up to eight randomly shifted k-meshes.", "BoltzTraP2 interpolated the bands from 159 k-points that symmetry leaves distinct, and misses further points near the edges by about 1 meV. The crystal's lattice planes lie up to 9.8 Å apart, so each k-point near a band edge was put on a line of 16 across the zone, at right angles to those planes. As a check, the sums were repeated with lines of half as many, and with a Fourier series that is smoother from one line to the next, each time with other random shifts. That changes the given tables of Seebeck coefficients and conductivities by 5% or less, with a coefficient's size taken as at least 86 μV/K and at most 500. Any that it changes by over 5%, or doesn't give, is null, as is an axis's coefficient wherever its conductivity is. So is any mass or power factor that rests on one, or itself changes by over 10%, or whose best doping isn't settled.", "The highest power factor is sought among the dopings of 10¹⁷ to 10²¹ per cm³ that give the coefficient the carriers' own sign, and leave the Fermi level within 0.5 eV of the gap. At 600 K it is still rising at one of those limits. At 600 K its coefficient is under 100 μV/K in size, so the carriers' own conduction of heat would leave a poor thermoelectric.", "The remaining notes are on the crystal's structure and ground state.", "Without spin–orbit coupling, a wide gap in r²SCAN of an oxide of Bi is typically within about 10% of the measured edge of absorption."]}, "run_times": {"this_property": ["r²SCAN+SOC single point with band energies, 3 runs (18 atoms, 48 k-points): from 6 s (bands at 3 k-points) to 20 s (bands at 28 k-points) on 16 vCPUs, summing to 39 s.", "r²SCAN+SOC single point with band energies (18 atoms, 48 k-points, bands at 118 k-points): 4.3 min on 16 vCPUs (Intel Xeon).", "BoltzTraP2, band interpolation and Boltzmann transport, 3 runs (18 atoms, 7 bands): from 15 s to 16 s (both of those: 159 irreducible k-points) on 4 vCPUs (AMD EPYC), summing to 46 s.", "BoltzTraP2, band interpolation and search for valleys (18 atoms, 7 bands, 47 irreducible k-points): 2 s on 4 vCPUs (AMD EPYC).", "Together these used 82 vCPU-minutes."]}}